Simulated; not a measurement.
{"material": "amorphous Si₀.₆Sc₀.₄O₁.₈ on Si₃Ge", "family": "amorphous insulators on silicon, germanium and other cubic channels", "design": {"channel": "Si3Ge", "host": "Si", "guest": "Sc", "share": 0.4, "nitrogen": 0}, "what": "one cell of amorphous Si₀.₆Sc₀.₄O₁.₈", "formula": "Sc16O72Si24", "method": "Quenched from the melt with the learned potential PET-MAD, which also gave the vibrations, and relaxed with its cell in r²SCAN (our DFT code). The gap with vibrations is from one snapshot, so its difference from the gap at rest is noisy. A gap is at Γ. It passes over one filled level for every 20 anions, and up to as many empty ones that are spread over fewer than ten atoms. The optical permittivity is from r²SCAN in VASP.", "check_against_measurements": {"summary": "This method failed its check, against internal photoemission from one group on 12 channels and photoemission from seven groups on silicon. Between channels, a change in the insulator's conduction edge over the channel's valence edge was 0.68 eV off (root mean square), where 0.5 was allowed and predicting no change gives 0.70. A change of insulator was 0.69 eV off for electrons, against 0.64, and 0.87 for holes, against 0.92. Without silica, both were about twice as far off as predicting no change. Against internal photoemission, the conduction edges of insulators other than silica lay 0.5 eV too low on silicon, on average, and 0.5 eV too high on germanium. Barriers for holes were 0.7 eV too high on average, and Al₂O₃'s and HfO₂'s on silicon 0.9 to 2.3 eV too high. Nine of the alloy channels weren't compared, SiGe among them. The channel's gap, which the barrier for electrons subtracts, is unchecked, as are the density, the permittivity and the bonds.", "properties": {}}, "caveats": ["By our own rule, a cell is partly crystallised if its cations' strongest Bragg peak is over half a perfect crystal's. Glassy ones have 0.15 to 0.4 of it, and some lie between.", "The hybrid's gaps of these glasses can miss those of real films by about 2 eV either way. Silica's is 9.9 eV against a measured 8.9 (Afanas'ev and Stesmans, 2000)."], "quench_ps": 13.8, "partly_crystallised": false, "density_g_cm3": 2.662, "optical_permittivity_zz": 2.693, "gap_ev": {"r2scan": 4.627, "hse06": 5.97, "dielectric_dependent_pbe0": 8.036, "dielectric_dependent_pbe0_with_vibrations": 7.789}, "cations": {"Sc": {"anions_around": 5.438, "median_bond_angstrom": 2.096}, "Si": {"anions_around": 4.0, "median_bond_angstrom": 1.627}}, "largest_force_left_ev_angstrom": 0.045, "structure_from_learned_potential": {"lattice_angstrom": [[11.82, 0.0, 0.0], [0.0, 11.82, 0.0], [0.0, 0.0, 11.82]], "sites_fractional": [["O", 0.9027, 0.3513, 0.0287], ["O", 0.2463, 0.3096, 0.5577], ["O", 0.025, 0.0343, 0.2979], ["O", 0.3636, 0.1208, 0.5532], ["Si", 0.4611, 0.903, 0.4267], ["Si", 0.9617, 0.3496, 0.9058], ["Sc", 0.6114, 0.2788, 0.4306], ["Si", 0.0474, 0.8009, 0.5585], ["O", 0.1654, 0.7344, 0.575], ["O", 0.866, 0.3488, 0.3043], ["O", 0.9507, 0.0894, 0.5044], ["Si", 0.4095, 0.1215, 0.0602], ["O", 0.4256, 0.67, 0.3568], ["O", 0.2543, 0.9208, 0.7325], ["O", 0.0663, 0.3722, 0.3995], ["Si", 0.7951, 0.1915, 0.7925], ["Sc", 0.044, 0.9166, 0.1407], ["O", 0.8851, 0.2991, 0.5213], ["O", 0.9714, 0.0807, 0.0866], ["Sc", 0.4749, 0.6727, 0.8942], ["O", 0.2539, 0.4127, 0.2693], ["Sc", 0.7838, 0.0257, 0.06], ["O", 0.5409, 0.1702, 0.0524], ["Si", 0.1365, 0.8715, 0.7759], ["O", 0.0795, 0.2864, 0.2004], ["O", 0.0091, 0.7394, 0.1931], ["Si", 0.9053, 0.5681, 0.8215], ["O", 0.2062, 0.9895, 0.1865], ["O", 0.77, 0.6451, 0.0994], ["O", 0.5365, 0.587, 0.5797], ["O", 0.8036, 0.1481, 0.6616], ["O", 0.7785, 0.5306, 0.8481], ["O", 0.6454, 0.6302, 0.3888], ["Sc", 0.1547, 0.1395, 0.2472], ["O", 0.0655, 0.9567, 0.8589], ["O", 0.5353, 0.012, 0.4738], ["O", 0.3345, 0.7104, 0.9613], ["O", 0.914, 0.5101, 0.4687], ["O", 0.9952, 0.4798, 0.8757], ["Si", 0.2477, 0.7468, 0.0589], ["Si", 0.6277, 0.2539, 0.1244], ["Si", 0.2718, 0.4288, 0.6189], ["O", 0.0239, 0.8607, 0.6842], ["Si", 0.465, 0.5459, 0.6874], ["O", 0.4208, 0.0002, 0.1248], ["O", 0.4007, 0.8364, 0.5289], ["O", 0.5752, 0.7066, 0.1921], ["O", 0.7523, 0.608, 0.58], ["Si", 0.9294, 0.3823, 0.4208], ["O", 0.8673, 0.307, 0.811], ["Si", 0.3233, 0.2294, 0.4801], ["Sc", 0.9118, 0.7072, 0.0568], ["Si", 0.497, 0.0973, 0.5822], ["O", 0.6406, 0.3653, 0.0506], ["O", 0.3813, 0.6548, 0.7255], ["O", 0.4321, 0.2952, 0.4246], ["O", 0.169, 0.6811, 0.3377], ["Si", 0.1072, 0.6432, 0.225], ["Sc", 0.5418, 0.108, 0.859], ["O", 0.8947, 0.8741, 0.0209], ["Si", 0.6488, 0.5574, 0.5052], ["Si", 0.3304, 0.9311, 0.1997], ["O", 0.1884, 0.6354, 0.1132], ["Sc", 0.287, 0.6798, 0.4486], ["O", 0.85, 0.9249, 0.396], ["O", 0.6579, 0.4259, 0.4766], ["O", 0.5724, 0.2064, 0.5791], ["Si", 0.5508, 0.7037, 0.3249], ["O", 0.3877, 0.1083, 0.9269], ["O", 0.2604, 0.1915, 0.3635], ["O", 0.3687, 0.9369, 0.3325], ["Si", 0.8421, 0.1695, 0.5308], ["Sc", 0.3791, 0.3065, 0.2615], ["O", 0.0619, 0.8993, 0.4663], ["O", 0.9413, 0.722, 0.5259], ["Sc", 0.7053, 0.9814, 0.3543], ["O", 0.1898, 0.4636, 0.7211], ["O", 0.0629, 0.2583, 0.9017], ["O", 0.7494, 0.1865, 0.1298], ["Si", 0.6388, 0.8622, 0.8806], ["Sc", 0.6501, 0.4538, 0.913], ["Si", 0.8873, 0.6022, 0.5644], ["Sc", 0.9048, 0.2653, 0.1644], ["Sc", 0.0176, 0.1047, 0.9262], ["Sc", 0.2031, 0.6276, 0.7091], ["O", 0.6212, 0.7759, 0.9875], ["O", 0.3277, 0.2002, 0.1382], ["O", 0.2709, 0.5418, 0.5395], ["O", 0.8543, 0.0919, 0.8741], ["Sc", 0.4044, 0.8717, 0.6964], ["O", 0.3263, 0.8025, 0.1597], ["O", 0.6653, 0.2184, 0.8298], ["Si", 0.6403, 0.6722, 0.0792], ["O", 0.6399, 0.9891, 0.9331], ["O", 0.9422, 0.5807, 0.6892], ["O", 0.751, 0.8453, 0.8077], ["O", 0.5705, 0.8393, 0.3674], ["Sc", 0.9095, 0.8575, 0.8429], ["O", 0.5236, 0.8248, 0.8119], ["O", 0.1457, 0.8362, 0.0366], ["O", 0.0543, 0.5154, 0.2302], ["O", 0.4031, 0.4259, 0.6656], ["Si", 0.1185, 0.4004, 0.2743], ["O", 0.5362, 0.5305, 0.8034], ["O", 0.1484, 0.7424, 0.8155], ["Si", 0.9694, 0.987, 0.4148], ["O", 0.7232, 0.9682, 0.1956], ["O", 0.4979, 0.0261, 0.7007], ["O", 0.9264, 0.6912, 0.8844], ["O", 0.5701, 0.5771, 0.0096], ["O", 0.5655, 0.2746, 0.2474], ["O", 0.7421, 0.1446, 0.4356]]}, "structure_after_r2scan": {"lattice_angstrom": [[11.352, -0.105, 0.008], [-0.105, 11.758, -0.26], [0.008, -0.26, 11.905]], "sites_fractional": [["O", 0.9097, 0.3745, 0.0383], ["O", 0.2352, 0.2973, 0.5548], ["O", 0.0221, 0.0247, 0.2981], ["O", 0.3568, 0.1099, 0.5457], ["Si", 0.4615, 0.8931, 0.42], ["Si", 0.9625, 0.3648, 0.9133], ["Sc", 0.6141, 0.2781, 0.436], ["Si", 0.0603, 0.8133, 0.5617], ["O", 0.179, 0.7431, 0.5786], ["O", 0.8535, 0.3424, 0.3154], ["O", 0.966, 0.1051, 0.5033], ["Si", 0.3979, 0.1149, 0.0613], ["O", 0.4308, 0.6566, 0.3453], ["O", 0.2635, 0.9372, 0.7283], ["O", 0.0647, 0.3696, 0.4101], ["Si", 0.796, 0.1889, 0.7992], ["Sc", 0.0328, 0.9141, 0.1481], ["O", 0.8785, 0.3088, 0.5333], ["O", 0.9854, 0.0985, 0.0954], ["Sc", 0.4677, 0.6636, 0.8937], ["O", 0.2592, 0.4202, 0.2848], ["Sc", 0.7825, 0.0276, 0.0637], ["O", 0.5259, 0.1801, 0.0432], ["Si", 0.1467, 0.8829, 0.7787], ["O", 0.0778, 0.2957, 0.2064], ["O", 0.9965, 0.7439, 0.2069], ["Si", 0.9075, 0.5781, 0.8107], ["O", 0.2025, 0.9809, 0.1759], ["O", 0.7929, 0.6393, 0.0676], ["O", 0.5331, 0.599, 0.5759], ["O", 0.8146, 0.1485, 0.6677], ["O", 0.775, 0.5367, 0.8221], ["O", 0.6576, 0.6276, 0.3904], ["Sc", 0.1436, 0.1388, 0.2296], ["O", 0.0781, 0.9648, 0.8707], ["O", 0.5377, 0.0051, 0.4702], ["O", 0.3166, 0.6723, 0.9614], ["O", 0.9105, 0.516, 0.467], ["O", 0.9944, 0.4956, 0.8781], ["Si", 0.2352, 0.7271, 0.0581], ["Si", 0.6217, 0.2632, 0.1147], ["Si", 0.2616, 0.4214, 0.6123], ["O", 0.0291, 0.8721, 0.6884], ["Si", 0.462, 0.5459, 0.6793], ["O", 0.4268, 0.005, 0.1356], ["O", 0.4043, 0.8239, 0.5202], ["O", 0.6009, 0.6882, 0.1892], ["O", 0.7563, 0.6205, 0.588], ["Si", 0.923, 0.3831, 0.4286], ["O", 0.8556, 0.3146, 0.8282], ["Si", 0.315, 0.2164, 0.475], ["Sc", 0.9457, 0.7061, 0.04], ["Si", 0.4946, 0.0908, 0.5804], ["O", 0.6437, 0.3695, 0.0396], ["O", 0.3748, 0.6529, 0.7201], ["O", 0.4305, 0.283, 0.4235], ["O", 0.1715, 0.6975, 0.3437], ["Si", 0.0948, 0.6486, 0.2409], ["Sc", 0.5284, 0.0959, 0.8586], ["O", 0.8979, 0.8802, 0.0225], ["Si", 0.6526, 0.5637, 0.508], ["Si", 0.3301, 0.9251, 0.1959], ["O", 0.1701, 0.6246, 0.1241], ["Sc", 0.2937, 0.6695, 0.4496], ["O", 0.8537, 0.9242, 0.419], ["O", 0.6575, 0.4293, 0.4866], ["O", 0.5706, 0.2041, 0.5802], ["Si", 0.5624, 0.6928, 0.3181], ["O", 0.3689, 0.0833, 0.9321], ["O", 0.2508, 0.1832, 0.3557], ["O", 0.3649, 0.9244, 0.3285], ["Si", 0.8479, 0.1741, 0.5379], ["Sc", 0.3759, 0.3016, 0.2637], ["O", 0.0789, 0.9127, 0.4755], ["O", 0.9509, 0.7307, 0.5249], ["Sc", 0.7102, 0.9789, 0.3627], ["O", 0.1889, 0.4568, 0.7231], ["O", 0.0666, 0.274, 0.9034], ["O", 0.7448, 0.1923, 0.1201], ["Si", 0.6334, 0.8611, 0.8879], ["Sc", 0.6546, 0.4468, 0.897], ["Si", 0.8951, 0.6122, 0.5635], ["Sc", 0.9008, 0.2794, 0.1646], ["Sc", 0.0331, 0.1179, 0.9347], ["Sc", 0.1835, 0.6221, 0.7039], ["O", 0.625, 0.7757, 0.9919], ["O", 0.3082, 0.195, 0.1354], ["O", 0.2464, 0.5337, 0.5369], ["O", 0.863, 0.0936, 0.8773], ["Sc", 0.4008, 0.8528, 0.691], ["O", 0.3274, 0.798, 0.1425], ["O", 0.6581, 0.206, 0.8298], ["Si", 0.6564, 0.6654, 0.0673], ["O", 0.6337, 0.99, 0.9435], ["O", 0.9634, 0.5862, 0.6823], ["O", 0.7449, 0.8508, 0.8071], ["O", 0.5758, 0.8322, 0.3579], ["Sc", 0.9087, 0.8742, 0.8448], ["O", 0.5099, 0.8239, 0.8241], ["O", 0.122, 0.8069, 0.0353], ["O", 0.0457, 0.5193, 0.2584], ["O", 0.4027, 0.4249, 0.6422], ["Si", 0.1185, 0.4059, 0.2895], ["O", 0.5322, 0.525, 0.7942], ["O", 0.1645, 0.7539, 0.8103], ["Si", 0.9784, 0.9909, 0.4223], ["O", 0.7424, 0.9763, 0.2052], ["O", 0.4974, 0.0179, 0.6942], ["O", 0.9299, 0.7056, 0.8682], ["O", 0.5755, 0.5729, 0.9964], ["O", 0.5611, 0.2848, 0.2394], ["O", 0.7452, 0.1427, 0.4426]]}, "run_times": ["r²SCAN and HSE06 on the channel's crystal in our DFT code (8 atoms): 120 s on 16 vCPUs (Intel Xeon).", "melt, quench and vibrations of the glass with PET-MAD, 6 runs (112 atoms): 978 to 3,005 s each on 4 vCPUs (AMD EPYC, Intel Xeon).", "r²SCAN relaxation of the glass in our DFT code, 6 runs (112 atoms): 117 to 459 s each on 16 vCPUs (AMD EPYC).", "levels of the glass in our DFT code, once with HSE06 and twice with dielectric-dependent PBE0, 6 runs (112 atoms): 226 to 379 s each on 16 vCPUs (AMD EPYC, Intel Xeon).", "melt and quench of the insulator on the channel with PET-MAD, 10 runs (230 atoms): 739 to 1,577 s each on 16 vCPUs (AMD EPYC, Intel Xeon).", "r²SCAN relaxation of the stack in our DFT code, 10 runs (230 atoms): 139 to 426 s each on 16 vCPUs (AMD EPYC, Intel Xeon)."]}